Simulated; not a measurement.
{"formula": "AgCd2GaTe4", "space_group": "I-42m", "property": "band gap under pressure", "method": {"name": "r²SCAN+rVV10, from cells of slightly less and more volume with the shape and atoms relaxed, at 0 K", "program": "dft", "known_error": "In our tests of r²SCAN on nine mostly stiff crystals without moments, the gap's dE/d ln V was on average 1.0 eV from the measured one and its dE/dP 7 meV per GPa, though a soft crystal's error per GPa can be many times that."}, "notes": ["The slopes leave out spin–orbit coupling, which can change them.", "The remaining notes are on the crystal's structure and ground state.", "r²SCAN+rVV10 puts Cu's and Ag's filled d levels too high, so such a compound's gap is typically 0.6 to 1.1 eV too narrow, and can close.", "With spin–orbit coupling a gap in r²SCAN+rVV10 is usually too narrow, so it needn't be nearer the real one than the gap without."], "structure": {"cell": {"a": 6.426, "c": 12.538}, "sites": [["Ag", "2a", 0, 0, 0], ["Cd", "4d", 0, 0.5, 0.25], ["Ga", "2b", 0, 0, 0.5], ["Te", "8i", 0.2396, 0.2396, 0.3823]], "relaxed_in": "r²SCAN+rVV10", "starting_structure": "a guess, made by putting other elements into another crystal's structure, and relaxing or resizing it with learned potentials"}, "values": {"gap_slope_with_pressure_meV_per_GPa": 72.3, "gap_slope_with_log_volume_eV": -3.29, "least_direct_gap_slope_with_log_volume_eV": -3.29, "hydrostatic_bulk_modulus_GPa": 45.5}, "ground_state": {"method": "r²SCAN+rVV10", "program": "dft", "energy_above_hull_meV_per_atom": 6, "band_gap_eV": 0.96, "band_gap_with_spin_orbit_eV": 0.76, "magnetic_order": "none"}, "notes_on_the_results": {"notes": ["With 2% less and more volume (steps of 0.02 in ln V), and the shape and atoms relaxed, the pressure changes by +0.95 and −0.87 GPa, which is a bulk modulus of 45.5 GPa. Each 1% of volume changes a by 0.33% and c by 0.34%.", "The r²SCAN+rVV10 gap changes by +67 meV when squeezed and by −65 meV when stretched, so dE/d ln V is −3.29 eV and dE/dP is 72.3 meV per GPa.", "The gap stays direct, so the least direct gap has nearly the same slope."]}, "run_times": {"this_property": ["r²SCAN+rVV10 relaxation in a fixed cell, 5 runs (8 atoms, 147 k-points): from 10 s (1 step) to 30 s (3 steps) on 16 vCPUs, summing to 98 s.", "r²SCAN+rVV10 single point with band energies, 3 runs (8 atoms, bands at 31 k-points): from 41 s to 51 s (both of those: 5×5×5 k-mesh) on 4 vCPUs (AMD EPYC), summing to 2.3 min.", "Together these used 35 vCPU-minutes."]}}